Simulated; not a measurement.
{"formula": "YMgNi4Sn2", "space_group": "R-3m", "property": "plasma frequency and Fermi velocity", "method": {"name": "r²SCAN", "program": "The DFT code and BoltzTraP2 26.3.1", "known_error": "In our tests on 28 metals, its plasma frequencies missed the measured ones by 13% in the median and were mostly too high, most of all in the magnets Fe and FeSn, at 1.7 and 2.6 times the measured."}, "notes": ["BoltzTraP2 interpolated the bands from 438 irreducible k-points. The sums over the Fermi surface are at 300 K, without spin–orbit coupling. The plasma frequency is Drude's, unscreened. All electrons are taken to have one mean free path λ, which isn't calculated. Correlations that make electrons heavier are left out."], "structure": {"cell": {"a": 4.309, "c": 23.898}, "sites": [["Y", "3a", 0, 0, 0], ["Mg", "3b", 0, 0, 0.5], ["Ni", "6c", 0, 0, 0.1277], ["Ni", "6c", 0, 0, 0.3975], ["Sn", "6c", 0, 0, 0.2435]], "relaxed_in": "r²SCAN", "starting_structure": "a calculated one from the Alexandria database"}, "values": {"plasma_frequency_eV": 5.06, "rms_fermi_velocity_1e5_m_per_s": 5.03, "resistivity_times_mean_free_path_1e-16_ohm_m2": 10.3, "lowest_plasma_frequency_eV": 4.3, "highest_plasma_frequency_eV": 5.39, "resistivity_times_mean_free_path_along_best_axis_1e-16_ohm_m2": 9.04, "resistivity_times_mean_free_path_along_worst_axis_1e-16_ohm_m2": 14.4}, "ground_state": {"method": "r²SCAN", "program": "dft", "energy_above_hull_meV_per_atom": 80, "magnetic_order": "none"}, "notes_on_the_results": {"notes": ["The plasma frequency is 5.39 eV in the ab plane and 4.30 along c, with a root mean square of 5.06. On their own k-mesh, these sums have 0.62 states per eV and atom at the Fermi level.", "The resistivity times λ is 9.04 × 10⁻¹⁶ Ω m² in the ab plane and 14.4 along c, with a harmonic mean of 10.3."]}, "run_times": {"this_property": ["r²SCAN single point with band energies, 2 runs (8 atoms, 392 k-points): 17 s (bands at 66 k-points) and 24 s (bands at 169 k-points) on 4 vCPUs (AMD EPYC).", "r²SCAN single point with band energies, 3 runs (8 atoms, 392 k-points): from 8 s (bands at 320 k-points) to 15 s (bands at 438 k-points) on 16 vCPUs (AMD EPYC), summing to 36 s.", "BoltzTraP2, band interpolation and Boltzmann transport, 3 runs (8 atoms, 6 bands): from 6 s (66 irreducible k-points) to 7 s (438 irreducible k-points) on 4 vCPUs (AMD EPYC), summing to 20 s.", "Together these used 14 vCPU-minutes."]}}